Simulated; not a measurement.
{"formula": "Ca3RhAg2", "space_group": "Cmmm", "property": "orbital make-up of the electronic states", "method": {"name": "r²SCAN, with Löwdin's projections of the states", "program": "our DFT code", "known_error": "In our tests on 61 crystals, our DFT code and VASP agreed within 0.05 eV on a centre and 1 point on a share nine times in ten, but another choice of orbitals often changes a share by 10 to 60% of itself, and typically moves a centre by 0.1 eV, or by 0.3 for an early metal's d and 0.7 for a metal's p."}, "notes": ["Our DFT code projects the states on free atoms' orbitals, made orthogonal by Löwdin's method, and our own script averages over energy, so counts and shares are approximate.", "A shell's centre is the mean energy of the middle 80% of its filled states, over all its element's atoms, and its marks are the means around their 10% and 90% points. Its count includes its share of the bonds, so a formally empty shell has one too.", "Energies are from the Fermi level, and states are counted down to −12 eV. A shell may have gaps between its marks, so its centre is a mean and needn't be a level. Weight in a distant band can pull a mark far out, and the centre too.", "Densities of states are of both spins, and are converged to about 5%, except beside narrow peaks and in dips. Those at the Fermi level are averaged over about 0.1 eV, so beside a steep edge they take in its tail.", "The empty d shell of Ca is projected on for the shares, and not for the counts.", "The d shell of Ca is wide enough to take in part of the neighbours' states, so its weight at the Fermi level can be too high."], "caution": "Some of these results are doubtful; see the notes after them.", "values": {"filled_shells": {"Rh 4d": {"electrons_per_atom": 9.0, "centre_eV": -1.62, "lower_mark_eV": -2.2, "upper_mark_eV": -1.0}, "Ag 4d": {"electrons_per_atom": 9.9, "centre_eV": -5.1, "lower_mark_eV": -5.4, "upper_mark_eV": -4.8}}, "states_at_the_fermi_level_per_eV_per_atom": 0.41, "mean_states_per_eV_per_atom_in_ranges_from_the_fermi_level": {"−1.5 to 0 eV": 0.71, "−0.3 to 0 eV": 0.41, "0 to 0.3 eV": 0.49, "0 to 1.5 eV": 0.56}, "shares_at_the_fermi_level_percent": {"Ca 3d": 37, "Rh 4d": 17, "Ag 4d": 2, "the rest": 44}, "states_at_the_fermi_level_per_eV_per_atom_of_its_element": {"Ca 3d": 0.31, "Rh 4d": 0.42, "Ag 4d": 0.023}}, "structure": {"cell": {"a": 5.045, "b": 15.091, "c": 7.287}, "sites": [["Ca", "4k", 0, 0, 0.2349], ["Ca", "8n", 0, 0.327, 0.2284], ["Rh", "4i", 0, 0.1625, 0], ["Ag", "2b", 0.5, 0, 0], ["Ag", "2c", 0.5, 0, 0.5], ["Ag", "4j", 0, 0.1638, 0.5]], "relaxed_in": "r²SCAN", "starting_structure": "a calculated one from the Alexandria database"}, "ground_state": {"method": "r²SCAN", "program": "our DFT code", "energy_above_hull_meV_per_atom": 34, "magnetic_order": "none"}, "notes_on_the_results": {"notes": ["Within 1.5 eV of the Fermi level the density of states, per eV and atom and averaged over about 0.1 eV, is highest (2.42) at −1.45 eV. It stays above half of that from −2.03 to −1.27 eV, which reaches beyond those 1.5 eV. Within 1.5 eV of the Fermi level it is lowest (0.32) at −0.55 eV.", "The rest of the states lies in shells that aren't named, such as most elements' outer s, or in no orbital, as between the atoms. At the Fermi level it is so large that the named shells are a poor description. Most metals' empty p shells aren't projected on, so their neighbours' counts and shares take in part of that weight."]}, "run_times": {"this_property": ["Our DFT code, r²SCAN single point with density of states, 2 runs (12 atoms, 320 k-points, 1,764-point k-mesh for the density of states): 55 s each on 16 vCPUs (AMD EPYC).", "Of these, the runs added for the analysis of the shells (methods run: r²SCAN) used 15 vCPU-minutes.", "Of these, the runs added for the analysis of the Fermi level (methods run: r²SCAN) used 15 vCPU-minutes.", "A calculation may also rest on runs that weren't added for it."]}}